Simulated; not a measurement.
{"formula": "CsCuHfTe2S", "space_group": "Cmcm", "property": "relaxed structure and formation energy", "method": {"name": "r²SCAN+rVV10", "program": "dft"}, "notes": ["A learned potential took the relaxation's first steps, and DFT finished it. No distortion of lower symmetry was looked for, except any that an order of spins or orbitals brings, so the crystal may be unstable against one.", "The values with spin–orbit coupling rest on a further run, with no atom moved. All the others leave it out.", "The hull is built from a list of measured and predicted phases of these elements, in the same method. Most of those were relaxed by a learned potential and then loosely by DFT, which in a few left the potential's cell as it was.", "In our tests the cohesive energies of 22 transition metals missed by 0.4 eV per atom on average, and a compound carries its elements' errors in proportion.", "Our list of phases has no other structure of this formula, so none was compared.", "r²SCAN+rVV10 puts Cu's and Ag's filled d levels too high, so such a compound's gap is typically 0.6 to 1.1 eV too narrow, and can close."], "caution": "Some of these results are doubtful; see the notes after them.", "structure": {"cell": {"a": 4.006, "b": 16.653, "c": 10.172}, "sites": [["Cs", "4c", 0, 0.27, 0.25], ["Cu", "4c", 0, 0.5258, 0.25], ["Hf", "4a", 0, 0, 0], ["Te", "8f", 0, 0.3797, 0.5503], ["S", "4c", 0, 0.9543, 0.25]], "relaxed_in": "r²SCAN+rVV10", "before_relaxation": {"source": "a calculated one from the Open Quantum Materials Database", "space_group": "Cmcm", "cell": {"a": 4.056, "b": 17.247, "c": 10.142}, "sites": [["Cs", "4c", 0, 0.2625, 0.25], ["Cu", "4c", 0, 0.5259, 0.25], ["Hf", "4a", 0, 0, 0], ["Te", "8f", 0, 0.3828, 0.546], ["S", "4c", 0, 0.9567, 0.25]]}}, "values": {"formation_energy_eV_per_atom": -1.088, "energy_above_hull_meV_per_atom": 32, "cohesive_energy_eV_per_atom": 4.37, "band_gap_eV": 0.22, "gap_is_direct": true, "least_direct_gap_eV": 0.22, "density_g_per_cm3": 6.48, "volume_Å3_per_atom": 28.28, "magnetic_order": "none", "formation_energy_with_spin_orbit_eV_per_atom": -1.083, "band_gap_with_spin_orbit_eV": 0.15, "least_direct_gap_with_spin_orbit_eV": 0.15, "dimensions_of_bonding": 3, "is_polar": false, "nearest_neighbours_Å": {"Cu–S": 2.33, "Cu–Te": 2.57, "Hf–S": 2.65, "Cs–Te": 3.56}, "neighbours": {"Cs": "6 Te (2 at 3.56 and 4 at 3.79 Å) and 2 S at 3.66 Å", "Cu": "2 S at 2.33 Å (119° apart), 2 Te at 2.57 Å and 4 Hf at 3.27 Å [CuS₂Te₂ tetrahedron, angles 104 to 119°]", "Hf": "2 S at 2.65 Å, 4 Te at 2.88 Å and 4 Cu at 3.27 Å [HfS₂Te₄ octahedron]", "Te": "1 Cu at 2.57 Å, 2 Hf at 2.88 Å and 3 Cs (1 at 3.56 and 2 at 3.79 Å)", "S": "2 Cu at 2.33 Å (119° apart), 2 Hf at 2.65 Å and 2 Cs at 3.66 Å"}, "lowest_mixture_of_other_formulas": [{"formula": "CsCuHfTe3", "space_group": "P2_1/m", "share_of_atoms": 0.667, "formation_energy_eV_per_atom": -0.926, "structure_is_from": "Alexandria"}, {"formula": "CsCuHfS3", "space_group": "Cmcm", "share_of_atoms": 0.333, "formation_energy_eV_per_atom": -1.507, "structure_is_from": "OQMD"}], "energy_above_that_mixture_meV_per_atom": 32}, "notes_on_the_results": {"notes": ["With a gap as narrow as this crystal's, r²SCAN+rVV10 can put the wrong valley lowest, as it does in Ge.", "Through its 2 Te and 2 S, Cu shares edges with 4 Hf, and corners with 2 Cu (Cu–S–Cu 119°). Through its 4 Te and 2 S, Hf shares edges with 4 Cu and 2 Hf, and corners with 2 Hf (Hf–S–Hf 147°). That count leaves out Cs.", "The formation energy is relative to bcc Cs, fcc Cu, hcp Hf, trigonal Te and orthorhombic S₈.", "No moments survive from a start with parallel spins.", "The band gap is direct, at Γ.", "Spin–orbit coupling changes the gap by at most a third, and on average narrows the direct gaps by under a third of the least one, so the bands are taken not to be inverted by it."], "on_the_method": {"known_error": "On compounds with a large volume per atom in our tests, it missed measured formation enthalpies by 0.06 eV per atom and volumes by 1.7% on average. Its competing phases and elements may have used any of our builds. Put on one zero, their energies agreed within 0.13 meV per atom in nine of ten, but about one magnetic run in fifty ended in another state."}}, "run_times": {"relaxation_and_ground_state": ["The learned potential PET-MAD, first guess at the structure, which DFT may not use (12 atoms): 20 s on 4 vCPUs (AMD EPYC).", "r²SCAN+rVV10 single point, 6 runs (12 atoms): from 15 s (40 k-points, light settings) to 39 s (48 k-points, spin-polarised) on 4 vCPUs (Intel Xeon), summing to 2.6 min.", "r²SCAN+rVV10 relaxation (12 atoms, 81 k-points, 7 steps): 7 s on 16 vCPUs (AMD EPYC).", "r²SCAN+rVV10 single point with band energies (12 atoms, 81 k-points, bands at 71 k-points): 9 s on 16 vCPUs (AMD EPYC).", "r²SCAN+rVV10 single point with band energies (12 atoms, 81 k-points, bands at 8 k-points): 15 s on 4 vCPUs (Intel Xeon).", "r²SCAN+rVV10+SOC single point with band energies, 2 runs (12 atoms, 40 k-points): 7 s (bands at 8 k-points) and 27 s (with a search for the band edges over many further k-points) on 16 vCPUs.", "Together these used 26 vCPU-minutes."]}}